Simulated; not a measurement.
{"formula": "Cu2RhO2(SeO4)", "space_group": "C2/c", "property": "band gap", "method": {"name": "HSE06, without phonons or spin–orbit coupling", "program": "dft", "known_error": "In our tests HSE06 left no gap in two magnets that are measured to have one of about 1 eV or more."}, "notes": ["The calculation keeps the crystal's symmetry, so it could miss a gap that needs orbitals or charges to order, or atoms to pair.", "The remaining notes are on the crystal's structure and ground state.", "r²SCAN binds monovalent Cu in oxides too weakly against divalent Cu and the metal, by about 0.1 eV for each Cu atom in our test against measurement. So it makes Cu₂O unstable against CuO and Cu, though the real one is stable.", "Without a U, r²SCAN can turn an insulating oxide or halide with moments into a metal.", "r²SCAN can give a metal moments that are too large, or that the real one lacks, and can choose the wrong order."], "caution": "The crystal's structure or ground state is in some doubt; see the notes after the results.", "values": {"band_gap_eV": 0.0, "sizes_of_the_largest_moments_within_atomic_spheres_μB": {"Cu": 0.62}}, "structure": {"cell": {"a": 9.63, "b": 8.905, "c": 5.203, "beta": 96.73}, "sites": [["Cu", "8f", 0.1961, 0.102, 0.2989], ["Rh", "4e", 0, 0.4121, 0.25], ["Se", "4e", 0, 0.7829, 0.25], ["O", "8f", 0.1019, 0.2519, 0.0868], ["O", "8f", 0.1075, 0.422, 0.5996], ["O", "8f", 0.1227, 0.0979, 0.651]], "relaxed_in": "r²SCAN", "starting_structure": "a calculated one from the Alexandria database"}, "ground_state": {"method": "r²SCAN", "program": "dft", "energy_above_hull_meV_per_atom": 135, "band_gap_eV": 0.0, "magnetic_order": "ferromagnetic", "kind_of_order_is_decided_in_this_method": false}, "notes_on_the_results": {"notes": ["It isn't counted as a half-metal in HSE06: the majority spin has a gap of 1.56 eV, but the Fermi level lies at or beyond its upper edge.", "The remaining notes are on the crystal's structure and ground state.", "The magnetic order is undecided, since the lowest states are too close to rank with confidence."]}, "run_times": {"this_property": ["HSE06 single point with band energies, 2 runs (20 atoms, 75 k-points, bands at 14 k-points, spin-polarised): 2.6 min each on 16 vCPUs (AMD EPYC).", "PBEsol+U single point, 2 runs (20 atoms, 12 k-points, spin-polarised): 8 to 9 s each on 4 vCPUs (AMD EPYC).", "PBEsol+U search for the lowest filling of the orbitals (20 atoms, 12 k-points, spin-polarised, light settings): 94 s on 4 vCPUs (AMD EPYC).", "Together these used 92 vCPU-minutes."]}}